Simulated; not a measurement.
{"formula": "Cs2SrAs2O7", "space_group": "C2/c", "property": "relaxed structure and formation energy", "method": {"name": "r²SCAN", "program": "dft", "known_error": "On oxides and halides in our tests, it missed measured formation enthalpies by 0.07 eV per atom and volumes by 1% on average. Its competing phases and elements may have used any of our builds. Put on one zero, their energies agreed within 0.13 meV per atom in nine of ten, but about one magnetic run in fifty ended in another state."}, "notes": ["A learned potential took the relaxation's first steps, and DFT finished it. No distortion of lower symmetry was looked for, except any that an order of spins or orbitals brings, so the crystal may be unstable against one.", "The hull is built from a list of measured and predicted phases of these elements, in the same method. Most of those were relaxed by a learned potential and then loosely by DFT, which in a few left the potential's cell as it was.", "A label such as O1 counts that element's sites, in the structure's order.", "Our list of phases has no other structure of this formula, so none was compared.", "The gap in r²SCAN is typically 20 to 30% too narrow, by our tests."], "structure": {"cell": {"a": 10.864, "b": 6.21, "c": 13.988, "beta": 106.67}, "sites": [["Cs", "8f", 0.1481, 0.2186, 0.6696], ["Sr", "4c", 0.25, 0.25, 0], ["As", "8f", 0.0332, 0.2751, 0.3707], ["O", "4e", 0, 0.1539, 0.25], ["O", "8f", 0.1084, 0.4913, 0.8675], ["O", "8f", 0.1122, 0.3057, 0.1125], ["O", "8f", 0.1226, 0.0828, 0.4401]], "relaxed_in": "r²SCAN", "before_relaxation": {"source": "a guess, made by putting other elements into another crystal's structure, and relaxing or resizing it with learned potentials", "space_group": "C2/c", "cell": {"a": 10.876, "b": 6.212, "c": 14.025, "beta": 106.38}, "sites": [["Cs", "8f", 0.1489, 0.2244, 0.671], ["Sr", "4c", 0.25, 0.25, 0], ["As", "8f", 0.0339, 0.2718, 0.3704], ["O", "4e", 0, 0.1497, 0.25], ["O", "8f", 0.108, 0.4935, 0.867], ["O", "8f", 0.1112, 0.3015, 0.112], ["O", "8f", 0.1245, 0.0798, 0.4384]]}}, "values": {"formation_energy_eV_per_atom": -2.059, "energy_above_hull_meV_per_atom": 0, "cohesive_energy_eV_per_atom": 4.46, "band_gap_eV": 4.65, "gap_is_direct": true, "least_direct_gap_eV": 4.65, "density_g_per_cm3": 4.52, "volume_Å3_per_atom": 18.83, "magnetic_order": "none", "dimensions_of_bonding": 3, "is_polar": false, "nearest_neighbours_Å": {"As–O": 1.66, "Sr–O": 2.49, "Cs–O": 3.06}, "neighbours": {"Cs": "10 O at 3.06 to 3.50 Å [1 more O at 3.75 Å]", "Sr": "6 O (4 at 2.49 and 2 at 2.53 Å) [SrO₆ octahedron, angles 85 to 95°]", "As": "4 O (1 at 1.66, 2 at 1.67 and 1 at 1.79 Å) [AsO₄ tetrahedron, angles 100 to 115°]", "O1": "2 As at 1.79 Å (130° apart) and 2 Cs at 3.20 Å", "O2, O3 and O4": "1 As at 1.66 to 1.67 Å, 1 Sr at 2.49 to 2.53 Å and 3 Cs at 3.06 to 3.50 Å"}, "shortest_distances_of_other_pairs_Å": {"Cs–As": 3.6}, "lowest_mixture_of_other_formulas": [{"formula": "Cs5As3O10", "space_group": "P2_12_12_1", "share_of_atoms": 0.6, "formation_energy_eV_per_atom": -1.785, "structure_is_by_analogy": true}, {"formula": "Sr3(AsO4)2", "space_group": "R-3m", "share_of_atoms": 0.325, "formation_energy_eV_per_atom": -2.519, "structure_is_from": "the Materials Project"}, {"formula": "SrAs2O6", "space_group": "P6_3/mcm", "share_of_atoms": 0.075, "formation_energy_eV_per_atom": -1.934, "structure_is_from": "the Materials Project"}], "energy_above_that_mixture_meV_per_atom": -24}, "notes_on_the_results": {"notes": ["Through its 6 O, Sr shares corners with 6 As. Through its 4 O, As shares corners with 3 Sr and 1 As (As–O–As 130°). That count leaves out Cs.", "The formation energy is relative to bcc Cs, fcc Sr (ferromagnetic in r²SCAN, unlike the real metal; the moments lower that metal by about 8 meV per Sr atom), black As (not its usual form) and O₂ molecules.", "The relaxed crystal is itself among the listed phases, one built by analogy with a form of Cs₂SrP₂O₇.", "No moments survive from a start with parallel spins.", "The band gap is direct, at Γ."]}, "run_times": {"relaxation_and_ground_state": ["The learned potential PET-MAD, first guess at the structure, which DFT may not use (24 atoms): 13 s on 4 vCPUs (AMD EPYC).", "r²SCAN single point, 2 runs (24 atoms): 12 s (24 k-points, spin-polarised) and 15 s (100 k-points) on 16 vCPUs (Intel Xeon).", "r²SCAN relaxation (24 atoms, 24 k-points, 6 steps): 8 s on 16 vCPUs (AMD EPYC).", "r²SCAN single point with band energies (24 atoms, 24 k-points, bands at 40 k-points): 11 s on 16 vCPUs (Intel Xeon).", "r²SCAN single point with band energies (24 atoms, 24 k-points, bands at 5 k-points): 14 s on 4 vCPUs (AMD EPYC).", "Together these used 14 vCPU-minutes."]}}